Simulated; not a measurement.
{"formula": "K2TiF6", "space_group": "P-3m1", "property": "surface energy and band edges", "of": {"face": "(0 1 -1 1)", "termination": "2 F, with F at 1.00 Å beneath it as cut"}, "method": {"name": "r²SCAN on a slab, with HSE06 for the band edges that are marked so", "program": "dft", "known_error": "In our tests on ten faces, ionisation energies were on average 0.4 eV off in HSE06 and 0.8 in r²SCAN, and up to 1.1 and 1.7 too low (MgO), and seven faces' affinities 0.3 and 0.4 eV off on average, and up to 0.9 and 1.2; the surface energy is untested."}, "notes": ["The band edges are the crystal's own, and leave out the face's states in the gap.", "The cut breaks 26.0 K–F (2.79 to 2.98 Å) bonds per nm², for the two new faces together.", "The slab is bare and stoichiometric. A learned potential (PET-OMat) chose its cut and starting positions, from which r²SCAN relaxed it, with its middle held. A reconstruction may have been missed.", "The remaining notes are on the crystal's structure and ground state.", "The gap of a halide in r²SCAN is typically 25 to 35% too narrow, by our tests."], "values": {"surface_energy_J_per_m2": 0.22, "ionisation_energy_eV": 9.42, "electron_affinity_eV": 3.95, "ionisation_energy_hse06_eV": 10.56, "electron_affinity_hse06_eV": 3.41, "gap_at_face_eV": 5.27, "filled_surface_states_above_valence_top_eV": 0.21, "tensile_surface_stress_averaged_over_directions_N_per_m": 0.4, "outer_atoms_move_out_from_slab_middle_A": {"F": -0.02}}, "structure": {"cell": {"a": 5.7, "c": 4.603}, "sites": [["K", "2d", "1/3", "2/3", 0.2998], ["Ti", "1a", 0, 0, 0], ["F", "6i", 0.1576, 0.8424, 0.7735]], "relaxed_in": "r²SCAN", "starting_structure": "a measured one from the Crystallography Open Database", "slab": {"atoms": 54, "thickness_A": 20.2, "surface_cell": {"a": 5.7, "b": 7.33, "gamma": 112.9}}}, "ground_state": {"method": "r²SCAN", "program": "dft", "energy_above_hull_meV_per_atom": 0, "magnetic_order": "none"}, "run_times": {"this_property": ["The learned potential PET-OMat, first guess at the structure, which DFT may not use (9 atoms): 9 s on 4 vCPUs (AMD EPYC).", "The learned potential PET-OMat, screening and relaxations of candidate slabs, 3 runs (at most 128 atoms): from 44 s (1 face) to 3.8 min (12 faces) on 16 vCPUs (AMD EPYC), summing to 5.3 min.", "r²SCAN relaxation in a fixed cell (27 atoms, 9 k-points, cell with vacuum, 5 steps): 21 s on 4 vCPUs (Intel Xeon).", "r²SCAN relaxation in a fixed cell, 5 runs (cell with vacuum): from 15 s (45 atoms, 9 k-points, 3 steps) to 26 s (45 atoms, 12 k-points, 4 steps) on 16 vCPUs (Intel Xeon), summing to 1.8 min.", "r²SCAN single point, 9 runs: from 11 s (9 atoms, 96 k-points) to 41 s (36 atoms, 9 k-points, cell with vacuum) on 4 vCPUs (Intel Xeon), summing to 4.0 min.", "r²SCAN single point, 3 runs (cell with vacuum): from 10 s (36 atoms, 16 k-points) to 32 s (54 atoms, 16 k-points) on 16 vCPUs, summing to 61 s.", "r²SCAN single point with band energies, 3 runs (cell with vacuum): from 25 s (45 atoms, 16 k-points, bands at 12 k-points) to 70 s (54 atoms, 16 k-points, bands at 26 k-points) on 16 vCPUs (Intel Xeon), summing to 2.7 min.", "r²SCAN single point with band energies, 2 runs (9 atoms, bands at 1 k-point): 5 s (80 k-points) and 6 s (48 k-points) on 4 vCPUs (Intel Xeon).", "HSE06 single point with band energies (9 atoms, 48 k-points, bands at 3 k-points): 11 s on 16 vCPUs (AMD EPYC).", "HSE06 single point, 3 runs (9 k-points, cell with vacuum): from 15 s to 69 s (both of those: 27 atoms) on 16 vCPUs (Intel Xeon), summing to 2.3 min.", "Together these used 3.9 vCPU-hours.", "These runs were for 3 cuts of its faces together."]}}